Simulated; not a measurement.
{"formula": "NiFeBr6", "space_group": "C2/m", "property": "relaxed structure and formation energy", "method": {"name": "r²SCAN+U+rVV10 (U = 2.4 eV on Ni and 2.5 eV on Fe)", "program": "dft", "known_error": "On oxides and halides with a U in our tests, it missed measured formation enthalpies by 0.03 eV per atom and volumes by 2% on average. Its competing phases and elements may have used any of our builds. Put on one zero, their energies agreed within 0.13 meV per atom in nine of ten, but about one magnetic run in fifty ended in another state."}, "notes": ["A learned potential took the relaxation's first steps, and DFT finished it. No distortion of lower symmetry was looked for, except any that an order of spins or orbitals brings, so the crystal may be unstable against one.", "The hull is built from a list of measured and predicted phases of these elements, in the same method. Most of those were relaxed by a learned potential and then loosely by DFT, which in a few left the potential's cell as it was.", "The energies of the metals with a U, and of O₂, F₂ and Cl₂, each have a shift that is fitted to measured formation enthalpies.", "The states at the Fermi level are averaged over about 0.1 eV.", "A label such as Br1 counts that element's sites, in the structure's order.", "The formation energy is relative to Ni's fitted energy, Fe's fitted energy and solid Br₂.", "Our list of phases has no other structure of this formula, so none was compared.", "r²SCAN+U+rVV10 can choose the wrong magnetic order, or give one to a crystal that really has none."], "caution": "Some of these results are doubtful; see the notes after them.", "values": {"formation_energy_eV_per_atom": -0.453, "energy_above_hull_meV_per_atom": 125, "band_gap_eV": 0.0, "states_at_fermi_level_per_eV_per_atom": 0.72, "unenhanced_sommerfeld_coefficient_mJ_per_K2_per_mol_of_atoms": 1.7, "density_g_per_cm3": 4.57, "volume_Å3_per_atom": 26.98, "magnetic_order": "antiferromagnetic", "kind_of_order_is_decided_in_this_method": true, "net_moment_μB_per_formula_unit": 0.0, "dimensions_of_bonding": 1, "is_polar": false, "nearest_neighbours_Å": {"Ni–Br": 2.48, "Fe–Br": 2.51}, "neighbours": {"Ni": "6 Br (2 at 2.48 and 4 at 2.53 Å) [NiBr₆ octahedron, angles 86 to 94°]", "Fe": "6 Br (4 at 2.51 and 2 at 2.57 Å) [FeBr₆ octahedron, angles 86 to 94°]", "Br1": "1 Ni at 2.48 Å and 1 Fe at 2.57 Å (Ni–Br–Fe 75°)", "Br2": "1 Fe at 2.51 Å and 1 Ni at 2.53 Å (Fe–Br–Ni 76°)"}, "shortest_distances_of_other_pairs_Å": {"Ni–Fe": 3.09}, "lowest_mixture_of_other_formulas": [{"formula": "FeBr3", "space_group": "R-3", "share_of_atoms": 0.5, "formation_energy_eV_per_atom": -0.658, "structure_is_from": "the Materials Project"}, {"formula": "NiBr2", "space_group": "R-3m", "share_of_atoms": 0.375, "formation_energy_eV_per_atom": -0.666, "structure_is_from": "the Materials Project"}, {"formula": "Br2", "share_of_atoms": 0.125}], "energy_above_that_mixture_meV_per_atom": 125}, "structure": {"cell": {"a": 6.39, "b": 11.072, "c": 6.172, "beta": 98.65}, "sites": [["Ni", "2a", 0, 0, 0], ["Fe", "2c", 0, 0, 0.5], ["Br", "4i", 0.317, 0, 0.2877], ["Br", "8j", 0.1566, 0.156, 0.7727]], "relaxed_in": "r²SCAN+U+rVV10 (U = 2.4 eV on Ni and 2.5 eV on Fe)", "before_relaxation": {"source": "a calculated one from the Alexandria database", "space_group": "C2/m", "cell": {"a": 6.945, "b": 12.75, "c": 6.129, "beta": 101.88}, "sites": [["Ni", "2a", 0, 0, 0], ["Fe", "2c", 0, 0, 0.5], ["Br", "4i", 0.2938, 0, 0.3063], ["Br", "8j", 0.1443, 0.1352, 0.7898]]}}, "notes_on_the_results": {"notes": ["Through its 6 Br, Ni shares faces with 2 Fe. Through its 6 Br, Fe shares faces with 2 Ni.", "The strongest bonds, judged by their lengths, form chains, and the shortest contact between those is Br–Br at 3.24 Å.", "Occupations of the d shells' natural orbitals, out of 1 for each spin, with U = 2.5 eV on Fe and 2.4 eV on Ni: Ni, majority 1.00 × 2, 0.99 × 2, 0.94 and minority 1.00 × 3, 0.27, 0.24; Fe, majority 1.00 × 4, 0.99 and minority 0.42, 0.38, 0.08 × 2, 0.07.", "The electrons with a U may settle in several states, and this is the lowest that a search found in this cell.", "The crystal comes out as a metal with its U, which suits insulators: a U favours moments, and an order of charges or orbitals that would open a gap can be missed."]}, "run_times": {"relaxation_and_ground_state": ["The learned potential PET-OMat, first guess at the structure, which DFT may not use (8 atoms): 8 s on 4 vCPUs (Intel Xeon).", "r²SCAN+U+rVV10 single point, 14 runs: from 9 s (16 atoms, 12 k-points, spin-polarised, light settings) to 24 s (8 atoms, 36 k-points, spin-polarised) on 4 vCPUs (Intel Xeon), summing to 4.2 min.", "r²SCAN+U+rVV10 single point, 19 runs (spin-polarised, light settings): from 9 s (8 atoms, 128 k-points) to 39 s (16 atoms, 64 k-points) on 16 vCPUs (Intel Xeon), summing to 5.2 min.", "r²SCAN+U+rVV10 search for the lowest filling of the orbitals, 2 runs (spin-polarised, light settings): 42 s (16 atoms, 8 k-points) and 58 s (8 atoms, 12 k-points) on 4 vCPUs (Intel Xeon).", "r²SCAN+U+rVV10 relaxation, 7 runs (spin-polarised): from 28 s (8 atoms, 135 k-points, 8 steps) to 87 s (8 atoms, 432 k-points, 6 steps) on 16 vCPUs (Intel Xeon), summing to 6.1 min.", "r²SCAN+U+rVV10 single point with band energies (16 atoms, 216 k-points, bands at 174 k-points, spin-polarised): 42 s on 16 vCPUs (Intel Xeon).", "Together these used 3.6 vCPU-hours."]}}